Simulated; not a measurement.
{"formula": "Co2FeSi", "space_group": "Fm-3m", "property": "relaxed structure and ground state", "method": {"name": "r²SCANh", "program": "dft", "in_general": "The crystal is relaxed with density functional theory in a plane-wave PAW code, using r²SCANh, a hybrid of r²SCAN with a tenth of exact exchange, with spin. DFT starts from a learned potential's guess (PET-MAD or PET-OMat) where that lies near the starting structure, and from the starting structure too where the guess goes far. A few collinear magnetic orders are tried wherever a moment survives, and the relaxation keeps the starting symmetry unless such an order lowers it. All this is at 0 K, for perfectly ordered crystals, without zero-point energy, spin–orbit coupling, a Hubbard U or long-range dispersion forces. Here r²SCAN relaxes each crystal first and searches its magnetic orders. r²SCANh then relaxes it again on a coarser k-mesh, and its energy is corrected to the usual mesh by the change that r²SCAN shows between the two. That leaves an error of about 2 meV per atom in an insulator, and up to 20 in a metal. Where both functionals give a crystal no moments and a gap of over 0.15 eV, and r²SCAN shows that the coarser mesh displaces its structure, that is corrected in the same way.", "caveats": ["In a magnetic alloy or element, r²SCANh has several states of the d orbitals, and one of lower symmetry may lie below this one. In our tests in HSE06 one did in four of eight such metals, by 0.04 to 0.21 eV per atom. Opposed spins can themselves lower the symmetry and reach such a state, so the difference between the two orders may be off by as much.", "The hcp Co that was compared keeps the crystal's symmetry. In our tests in HSE06, a state of its d orbitals with lower symmetry lay up to 0.11 eV per atom below that, though still above fcc Co."]}, "notes": ["In a magnetic alloy or element, r²SCANh has several states of the d orbitals, and one of lower symmetry may lie below this one. In our tests in HSE06 one did in four of eight such metals, by 0.04 to 0.21 eV per atom. Opposed spins can themselves lower the symmetry and reach such a state, so the difference between the two orders may be off by as much.", "r²SCANh began from r²SCAN's result, and ran on a coarser k-mesh. Its energy is corrected to the usual mesh by the change that r²SCAN shows between the two, which in a metal leaves it uncertain by 5 to 20 meV per atom.", "The hcp Co that was compared keeps the crystal's symmetry. In our tests in HSE06, a state of its d orbitals with lower symmetry lay up to 0.11 eV per atom below that, though still above fcc Co."], "values": {"volume_Å3_per_atom": 10.94, "density_g_per_cm3": 7.65, "formation_energy_eV_per_atom": -0.462, "band_gap_eV": 0.0, "magnetic_order": "ferromagnetic", "net_spin_moment_μB_per_formula_unit": 6.0, "largest_atomic_spin_moment_μB": 3.23}, "structure": {"cell": {"a": 5.595}, "sites": [["Co", "8c", 0.25, 0.25, 0.25], ["Fe", "4a", 0, 0, 0], ["Si", "4b", 0.5, 0.5, 0.5]], "relaxed_in": "r²SCANh", "starting_structure": "a calculated one from the Materials Project", "before_relaxation": {"space_group": "Fm-3m", "cell": {"a": 5.599}, "sites": [["Co", "8c", 0.25, 0.25, 0.25], ["Fe", "4a", 0, 0, 0], ["Si", "4b", 0.5, 0.5, 0.5]]}}, "notes_on_the_results": {"notes": ["Relaxed Co₂FeSi: space group Fm-3m, 4 atoms in the primitive cell, 10.94 Å³ per atom, 7.65 g/cm³", "Neighbours: Co has 4 Si at 2.42 Å, 4 Fe at 2.42 Å and 6 Co at 2.80 Å. Fe has 8 Co at 2.42 Å and 6 Si at 2.80 Å. Si has 8 Co at 2.42 Å and 6 Fe at 2.80 Å. The shortest Fe–Fe distance is 3.96 Å and Si–Si 3.96 Å.", "Formation energy: −0.462 eV per atom, from ferromagnetic fcc Co (space group Fm-3m; r²SCANh puts this form 136 meV per atom lower than hcp Co), ferromagnetic bcc Fe (space group Im-3m) and Si (space group Fd-3m).", "Magnetism: ferromagnetic, with a net moment of 6.00 μB per formula unit (μ₀M = 1.597 T). The moments within atomic spheres, whose radii are about 0.4 of each atom's shortest bond and so grow with it, are Co 1.57, Fe 3.23, Si −0.03 μB. r²SCAN searched the magnetic orders from nine collinear starts, and its best with opposed spins was then relaxed in r²SCANh too. In r²SCANh that lies 234 meV per Co or Fe atom above parallel spins, give or take 27 on these k-meshes. In r²SCAN itself, the best order with opposed spins lies 184 meV per Co or Fe atom above parallel spins.", "r²SCAN had relaxed the crystal to 10.98 Å³ per atom.", "Band gap (r²SCANh): none, so it is a metal."]}, "run_times": {"this_calculation": ["r²SCAN single point, 13 runs: from 3 s (4 atoms, 6×6×6 k-mesh, spin-polarised) to 28 s (16 atoms, 490 k-points, spin-polarised) on 4 vCPUs, summing to 2.3 min.", "r²SCAN single point (8 atoms, 1,323 k-points, spin-polarised): 9 s on 16 vCPUs (Intel Xeon).", "r²SCAN relaxation, 5 runs (spin-polarised): from 5 s (4 atoms, 1,024 k-points, 5 steps) to 71 s (16 atoms, 210 k-points, 6 steps) on 4 vCPUs, summing to 2.0 min.", "r²SCAN single point, 3 runs (spin-polarised, light settings): from 20 s (4 atoms, 9×9×9 k-mesh) to 2.6 min (8 atoms, 512 k-points) on 4 vCPUs, summing to 3.3 min.", "r²SCANh single point, 6 runs (spin-polarised): from 24 s (4 atoms, 8×8×8 k-mesh) to 2.8 min (8 atoms, 256 k-points) on 16 vCPUs, summing to 7.2 min.", "r²SCANh relaxation, 2 runs (spin-polarised, 4 steps): 3.7 min (4 atoms, 8×8×8 k-mesh) and 8.1 min (8 atoms, 256 k-points) on 16 vCPUs.", "Together these used 5.6 vCPU-hours."]}}